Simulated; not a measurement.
{"material": "amorphous TiO₂ on monolayer MoS₂", "family": "amorphous insulators on monolayer channels", "design": {"channel": "MoS2", "host": "Ti", "guest": null, "share": 0.2, "nitrogen": 0}, "what": "one periodic stack of amorphous TiO₂ and monolayer MoS₂, with two interfaces", "formula": "Mo12Ti38H8O80S24", "method": "A stack is periodic, with one perfect trigonal prismatic sheet of 12 formula units between the two faces of a film of the insulator. The film was melted and quenched alone by the learned potential PET-MAD, with every mass set to 25 u, and four hydrogens on each face, which extra anions balance (two H₂O in an oxide). Restraints kept it within 21 Å, the anions apart, and each hydrogen on an anion near its face. That potential, with D3's dispersion, laid the sheet on the film and set the stack's height. Then r²SCAN+rVV10 relaxed its atoms for up to about eight steps at Γ, and r²SCAN at one other k-point lined up the sheet and the film's middle by the potentials at their atoms. The insulator's edges are medians over 6 cells of the glass alone, which PET-MAD quenched and r²SCAN relaxed. They are from PBE0 with 1/ε∞ of exact exchange, in one snapshot of PET-MAD's zero-point and 300 K vibrations. The sheet is cut from the 2H crystal, as r²SCAN+rVV10 relaxes that. Its edges are the free sheet's in HSE06, each moved as spin–orbit coupling moves r²SCAN's. The code is our DFT code, but for the crystal, the spin–orbit shifts and the glass's ε∞, which are VASP's.", "check_against_measurements": {"summary": "This method failed its check, against 20 barriers for holes by photoemission on MoS₂ and WS₂ of one or more layers. A change of insulator was 1.31 eV off (root mean square), where 0.5 was allowed and predicting no change gives 1.28. The values were 1.0 eV off, and the worst, one each of TiO₂ and ZnO, 2.5 eV. Three changes of channel on silica were 0.95 eV off, against 0.57. Six conduction edges by internal photoemission were from 0.4 eV too low to 1.4 eV too high. These figures are from before hydrogen was tethered to the anions in the melt. The channel's gap, which the barrier for electrons subtracts, is unchecked, as are the density, the permittivity and the bonds.", "properties": {}}, "caveats": ["The barriers rest on the dipoles of the film's faces, which the potential and the assumed amount of hydrogen set, and the standard errors leave that out. The potential feels no long-range field, and nothing keeps a film unpolarised. So a stack's barriers are for the film's middle, between faces whose own can differ by 2 eV. An insulator that is grown on a sheet may meet it quite differently, and its screening of the sheet's gap isn't included.", "A stack has a gap if r²SCAN gives it over 0.3 eV at its one k-point. The others are averaged in, and the mean is unsound if they are the majority.", "By our own rule, a cell is partly crystallised if its cations' strongest Bragg peak is over half a perfect crystal's. Glassy ones have 0.15 to 0.4 of it, and some lie between.", "The hybrid's gaps of these glasses can miss those of real films by about 2 eV either way. Silica's is 9.9 eV against a measured 8.9 (Afanas'ev and Stesmans, 2000).", "The quick quench leaves defects in some films, such as molecules of water, or silicon with under four anions."], "against_photoemission": "In this design's mean, the barrier for holes is within 0.1 eV of one group's measured value. In this design's estimate for four sheets, against channels of more than one layer, the barrier for holes is 2.46 eV above one group's measured value. Those two groups' measurements conflict by about 2.5 eV, once the calculated change with thickness is allowed for.", "this_stack": {"electron_barrier_ev": 0.966, "hole_barrier_ev": 1.607, "r2scan_gap_at_one_k_point_ev": 2.139}, "mean_of_all_stacks": {"electron_barrier_ev": 0.47, "hole_barrier_ev": 2.103, "percent_with_a_gap": 100.0}, "partly_crystallised": false, "strongest_bragg_peak_of_the_cations": 0.228, "closest_pair_across_without_hydrogen": {"atoms": "S–O", "angstrom": 3.12}, "hydrogens_on_no_anion": 0, "oxygens_with_two_or_more_hydrogens": 1, "quench_ps": 15.0, "structure_from_learned_potential": {"lattice_angstrom": [[11.0, 0.0, 0.0], [-5.5, 9.526, 0.0], [0.0, 0.0, 26.218]], "sites_fractional": [["Mo", 0.1735, 0.6565, 0.0615], ["S", 0.8398, 0.3233, 0.0022], ["S", 0.8397, 0.324, 0.1208], ["Mo", 0.3424, 0.9904, 0.0612], ["S", 0.0064, 0.6563, 0.002], ["S", 0.006, 0.6573, 0.1205], ["Mo", 0.1739, 0.1582, 0.0612], ["S", 0.8391, 0.8235, 0.0019], ["S", 0.8385, 0.8227, 0.1202], ["Mo", 0.3399, 0.4899, 0.0614], ["S", 0.0067, 0.1574, 0.0021], ["S", 0.0063, 0.1578, 0.1203], ["Mo", 0.5064, 0.8233, 0.0614], ["S", 0.1732, 0.4897, 0.0022], ["S", 0.1735, 0.4901, 0.1207], ["Mo", 0.5058, 0.3231, 0.0614], ["S", 0.1738, 0.9899, 0.0028], ["S", 0.175, 0.9899, 0.1191], ["Mo", 0.6722, 0.6566, 0.0611], ["S", 0.3401, 0.324, 0.002], ["S", 0.3399, 0.324, 0.1208], ["Mo", 0.8393, 0.9901, 0.0613], ["S", 0.506, 0.6568, 0.002], ["S", 0.5065, 0.6571, 0.1205], ["Mo", 0.673, 0.1573, 0.0615], ["S", 0.3405, 0.8231, 0.0021], ["S", 0.3404, 0.8235, 0.1207], ["Mo", 0.8393, 0.4896, 0.0614], ["S", 0.5071, 0.1575, 0.002], ["S", 0.5069, 0.1575, 0.1207], ["Mo", 0.0051, 0.8223, 0.061], ["S", 0.6724, 0.4899, 0.0021], ["S", 0.6726, 0.4907, 0.1206], ["Mo", 0.0064, 0.324, 0.0615], ["S", 0.6728, 0.9906, 0.0021], ["S", 0.6729, 0.9905, 0.1206], ["O", 0.3456, 0.2269, 0.3576], ["Ti", 0.2372, 0.1348, 0.8273], ["Ti", 0.5012, 0.1772, 0.4871], ["O", 0.8229, 0.3447, 0.5953], ["O", 0.308, 0.6491, 0.6733], ["O", 0.14, 0.2465, 0.3789], ["O", 0.8359, 0.3632, 0.3798], ["O", 0.8852, 0.0189, 0.5121], ["O", 0.1538, 0.0238, 0.5593], ["O", 0.8673, 0.6766, 0.6691], ["Ti", 0.4935, 0.3887, 0.6004], ["O", 0.1822, 0.2382, 0.7131], ["Ti", 0.9267, 0.3838, 0.446], ["O", 0.594, 0.9401, 0.455], ["O", 0.8629, 0.6139, 0.5661], ["Ti", 0.8355, 0.819, 0.6625], ["Ti", 0.9574, 0.6202, 0.5061], ["O", 0.3426, 0.9795, 0.4659], ["O", 0.2094, 0.5349, 0.5753], ["Ti", 0.6314, 0.2667, 0.6918], ["Ti", 0.9736, 0.3404, 0.7144], ["Ti", 0.6276, 0.8705, 0.5957], ["O", 0.594, 0.6609, 0.4342], ["O", 0.71, 0.0583, 0.3421], ["Ti", 0.2627, 0.3467, 0.3259], ["O", 0.9262, 0.5791, 0.3164], ["O", 0.8003, 0.7119, 0.3724], ["Ti", 0.25, 0.5822, 0.3791], ["O", 0.7152, 0.0011, 0.6531], ["Ti", 0.078, 0.0235, 0.2972], ["Ti", 0.367, 0.3453, 0.7289], ["Ti", 0.4613, 0.6285, 0.6899], ["O", 0.4155, 0.2534, 0.4486], ["O", 0.3735, 0.5109, 0.3795], ["O", 0.8965, 0.9761, 0.3009], ["O", 0.0961, 0.5875, 0.2285], ["Ti", 0.4366, 0.9479, 0.4164], ["O", 0.8558, 0.5171, 0.4485], ["O", 0.1884, 0.2663, 0.4769], ["Ti", 0.7597, 0.2393, 0.3272], ["O", 0.561, 0.3023, 0.5506], ["O", 0.3796, 0.7505, 0.4148], ["O", 0.6899, 0.0469, 0.5614], ["Ti", 0.041, 0.5104, 0.2907], ["O", 0.6365, 0.459, 0.3776], ["Ti", 0.7506, 0.7163, 0.5419], ["O", 0.3499, 0.0627, 0.8129], ["Ti", 0.2467, 0.4184, 0.5253], ["Ti", 0.5198, 0.2666, 0.3747], ["O", 0.1064, 0.4657, 0.7564], ["O", 0.4396, 0.0538, 0.5465], ["O", 0.1874, 0.6775, 0.3349], ["O", 0.0283, 0.7418, 0.4009], ["O", 0.6011, 0.0892, 0.737], ["O", 0.341, 0.9474, 0.3602], ["O", 0.5592, 0.1484, 0.4156], ["Ti", 0.7054, 0.9934, 0.7183], ["Ti", 0.015, 0.3924, 0.589], ["O", 0.0409, 0.5726, 0.6272], ["O", 0.2058, 0.1463, 0.8946], ["Ti", 0.221, 0.0195, 0.6422], ["Ti", 0.7504, 0.0698, 0.4903], ["O", 0.8974, 0.3299, 0.2798], ["Ti", 0.9448, 0.858, 0.4224], ["O", 0.6268, 0.7884, 0.5278], ["Ti", 0.4059, 0.025, 0.7536], ["O", 0.059, 0.2714, 0.5536], ["O", 0.2791, 0.9851, 0.7037], ["Ti", 0.6442, 0.1942, 0.5763], ["Ti", 0.5721, 0.5967, 0.3659], ["Ti", 0.5074, 0.7317, 0.4672], ["O", 0.5733, 0.1417, 0.64], ["O", 0.1282, 0.8879, 0.2835], ["O", 0.6099, 0.5617, 0.5693], ["O", 0.0957, 0.0148, 0.461], ["O", 0.3475, 0.1916, 0.6315], ["O", 0.5515, 0.8116, 0.7339], ["O", 0.0373, 0.9802, 0.6668], ["O", 0.1378, 0.7551, 0.5119], ["O", 0.347, 0.3688, 0.561], ["O", 0.6293, 0.7376, 0.652], ["Ti", 0.8488, 0.5731, 0.3779], ["Ti", 0.7601, 0.9258, 0.3475], ["O", 0.4654, 0.4685, 0.3026], ["O", 0.4401, 0.4578, 0.6621], ["O", 0.3295, 0.301, 0.7988], ["O", 0.1755, 0.4554, 0.3162], ["O", 0.8271, 0.8486, 0.592], ["O", 0.1056, 0.4858, 0.4208], ["Ti", 0.2517, 0.691, 0.616], ["O", 0.6573, 0.4124, 0.6459], ["O", 0.8263, 0.3721, 0.7057], ["O", 0.5976, 0.2411, 0.3163], ["O", 0.827, 0.9048, 0.7234], ["O", 0.0744, 0.0379, 0.7876], ["Ti", 0.0196, 0.0716, 0.7287], ["O", 0.4874, 0.2583, 0.7292], ["O", 0.0289, 0.3285, 0.6516], ["O", 0.4099, 0.5265, 0.7477], ["Ti", 0.1574, 0.8324, 0.345], ["O", 0.2345, 0.864, 0.6062], ["O", 0.4454, 0.8014, 0.595], ["O", 0.6892, 0.2107, 0.499], ["O", 0.1871, 0.2076, 0.278], ["Ti", 0.2485, 0.9321, 0.5378], ["O", 0.3556, 0.5795, 0.4913], ["O", 0.8734, 0.7486, 0.4845], ["O", 0.9808, 0.4628, 0.5147], ["O", 0.6033, 0.7555, 0.3343], ["O", 0.8437, 0.9443, 0.4096], ["O", 0.8976, 0.155, 0.7385], ["O", 0.0208, 0.9827, 0.2176], ["O", 0.1017, 0.9847, 0.3675], ["O", 0.8872, 0.2056, 0.4505], ["Ti", 0.2189, 0.1719, 0.4179], ["Ti", 0.8546, 0.5314, 0.6292], ["Ti", 0.0672, 0.1096, 0.5197], ["O", 0.3579, 0.8417, 0.7706], ["H", 0.0075, 0.0554, 0.2023], ["H", 0.5064, 0.4312, 0.2794], ["H", 0.1476, 0.6887, 0.227], ["H", 0.0902, 0.9768, 0.1966], ["H", 0.4719, 0.8133, 0.7528], ["H", 0.2032, 0.4872, 0.759], ["H", 0.1942, 0.0818, 0.9216], ["H", 0.2658, 0.7625, 0.7648]]}, "structure_after_r2scan": {"lattice_angstrom": [[11.0, 0.0, 0.0], [-5.5, 9.526, 0.0], [0.0, 0.0, 26.218]], "sites_fractional": [["Mo", 0.178, 0.6452, 0.058], ["S", 0.8448, 0.312, 0.9983], ["S", 0.8448, 0.3122, 0.1176], ["Mo", 0.3463, 0.9782, 0.0577], ["S", 0.011, 0.6444, 0.9982], ["S", 0.0108, 0.6453, 0.1173], ["Mo", 0.1786, 0.146, 0.0578], ["S", 0.844, 0.8114, 0.998], ["S", 0.8438, 0.8107, 0.1172], ["Mo", 0.3445, 0.4783, 0.0581], ["S", 0.0114, 0.1456, 0.9984], ["S", 0.0114, 0.146, 0.117], ["Mo", 0.5114, 0.8115, 0.058], ["S", 0.1781, 0.4788, 0.9984], ["S", 0.178, 0.4789, 0.1177], ["Mo", 0.5111, 0.3114, 0.058], ["S", 0.1785, 0.978, 0.9988], ["S", 0.1792, 0.9777, 0.1164], ["Mo", 0.6776, 0.6447, 0.0577], ["S", 0.3451, 0.3124, 0.9984], ["S", 0.3446, 0.3118, 0.1177], ["Mo", 0.8445, 0.978, 0.0578], ["S", 0.5109, 0.6448, 0.9984], ["S", 0.5114, 0.6448, 0.1176], ["Mo", 0.6785, 0.1453, 0.058], ["S", 0.3451, 0.8112, 0.9983], ["S", 0.345, 0.8115, 0.1176], ["Mo", 0.8445, 0.4783, 0.0579], ["S", 0.5121, 0.1454, 0.9983], ["S", 0.5119, 0.1449, 0.1175], ["Mo", 0.0102, 0.8107, 0.0575], ["S", 0.6776, 0.4778, 0.9984], ["S", 0.6778, 0.4783, 0.1175], ["Mo", 0.0115, 0.3126, 0.0579], ["S", 0.678, 0.9783, 0.9984], ["S", 0.6783, 0.9784, 0.1175], ["O", 0.342, 0.228, 0.3585], ["Ti", 0.2368, 0.1402, 0.8268], ["Ti", 0.4995, 0.1797, 0.4887], ["O", 0.8227, 0.3487, 0.5968], ["O", 0.302, 0.6503, 0.6755], ["O", 0.138, 0.2504, 0.3805], ["O", 0.8341, 0.3646, 0.3821], ["O", 0.883, 0.0193, 0.5131], ["O", 0.155, 0.0279, 0.5602], ["O", 0.8668, 0.6824, 0.6706], ["Ti", 0.4908, 0.3928, 0.6017], ["O", 0.1832, 0.2466, 0.7129], ["Ti", 0.925, 0.3852, 0.4482], ["O", 0.5906, 0.9428, 0.4566], ["O", 0.8612, 0.6157, 0.5679], ["Ti", 0.8371, 0.8265, 0.6636], ["Ti", 0.9553, 0.6221, 0.5082], ["O", 0.3391, 0.9802, 0.4671], ["O", 0.2089, 0.5376, 0.5767], ["Ti", 0.6303, 0.2722, 0.692], ["Ti", 0.9723, 0.3479, 0.715], ["Ti", 0.6276, 0.874, 0.5971], ["O", 0.5917, 0.6628, 0.4359], ["O", 0.7105, 0.0605, 0.3432], ["Ti", 0.262, 0.3487, 0.3268], ["O", 0.9245, 0.5803, 0.3187], ["O", 0.7966, 0.7116, 0.374], ["Ti", 0.2481, 0.5831, 0.3808], ["O", 0.717, 0.0073, 0.6542], ["Ti", 0.0742, 0.0218, 0.297], ["Ti", 0.3672, 0.3529, 0.7302], ["Ti", 0.4604, 0.6354, 0.69], ["O", 0.4113, 0.2524, 0.4499], ["O", 0.3714, 0.5105, 0.3811], ["O", 0.8919, 0.9704, 0.3], ["O", 0.0959, 0.594, 0.2307], ["Ti", 0.4338, 0.9499, 0.4175], ["O", 0.8531, 0.5185, 0.4506], ["O", 0.1858, 0.2678, 0.4783], ["Ti", 0.7589, 0.2419, 0.3291], ["O", 0.5594, 0.3056, 0.5514], ["O", 0.3804, 0.7533, 0.4152], ["O", 0.6892, 0.0512, 0.5629], ["Ti", 0.0409, 0.5141, 0.2926], ["O", 0.6332, 0.459, 0.3797], ["Ti", 0.7499, 0.7196, 0.5429], ["O", 0.3512, 0.0699, 0.8136], ["Ti", 0.2438, 0.4212, 0.5258], ["Ti", 0.5164, 0.2666, 0.3756], ["O", 0.1049, 0.4748, 0.7568], ["O", 0.4399, 0.0561, 0.5476], ["O", 0.1827, 0.6775, 0.3377], ["O", 0.0251, 0.7435, 0.4027], ["O", 0.6009, 0.0969, 0.7375], ["O", 0.3369, 0.9493, 0.3616], ["O", 0.5574, 0.1494, 0.4164], ["Ti", 0.7054, 0.0006, 0.7194], ["Ti", 0.0145, 0.3964, 0.5899], ["O", 0.0416, 0.5781, 0.6281], ["O", 0.1983, 0.1437, 0.8939], ["Ti", 0.2208, 0.0255, 0.6426], ["Ti", 0.7479, 0.0703, 0.4922], ["O", 0.8968, 0.3317, 0.2824], ["Ti", 0.9433, 0.8606, 0.4233], ["O", 0.626, 0.7935, 0.529], ["Ti", 0.4061, 0.0325, 0.7537], ["O", 0.0562, 0.2731, 0.5548], ["O", 0.277, 0.9937, 0.705], ["Ti", 0.6444, 0.2002, 0.5772], ["Ti", 0.5703, 0.5981, 0.3677], ["Ti", 0.5057, 0.735, 0.4687], ["O", 0.5717, 0.1457, 0.6411], ["O", 0.1232, 0.8846, 0.2843], ["O", 0.6089, 0.5661, 0.5702], ["O", 0.0929, 0.0167, 0.4617], ["O", 0.3482, 0.1978, 0.6317], ["O", 0.5505, 0.8186, 0.7335], ["O", 0.0368, 0.9873, 0.6671], ["O", 0.1371, 0.7557, 0.5147], ["O", 0.3458, 0.3742, 0.5616], ["O", 0.6304, 0.7434, 0.653], ["Ti", 0.8452, 0.5728, 0.38], ["Ti", 0.7581, 0.9258, 0.3478], ["O", 0.4647, 0.47, 0.3036], ["O", 0.4404, 0.4642, 0.6627], ["O", 0.3305, 0.309, 0.8001], ["O", 0.1757, 0.459, 0.3175], ["O", 0.8259, 0.8534, 0.593], ["O", 0.1044, 0.4875, 0.4231], ["Ti", 0.2496, 0.6936, 0.6176], ["O", 0.6555, 0.4173, 0.6461], ["O", 0.828, 0.3839, 0.7038], ["O", 0.5965, 0.2434, 0.3176], ["O", 0.8266, 0.912, 0.7242], ["O", 0.0746, 0.0424, 0.7871], ["Ti", 0.0206, 0.0799, 0.7287], ["O", 0.4858, 0.2641, 0.7294], ["O", 0.0272, 0.3322, 0.6528], ["O", 0.4105, 0.5348, 0.7482], ["Ti", 0.1532, 0.8335, 0.3467], ["O", 0.2354, 0.87, 0.6083], ["O", 0.4442, 0.8023, 0.5971], ["O", 0.687, 0.2136, 0.5003], ["O", 0.1821, 0.2078, 0.2799], ["Ti", 0.248, 0.934, 0.5393], ["O", 0.3517, 0.5826, 0.4919], ["O", 0.8735, 0.752, 0.4859], ["O", 0.9795, 0.465, 0.5166], ["O", 0.5997, 0.7566, 0.336], ["O", 0.8392, 0.9447, 0.4102], ["O", 0.8981, 0.1632, 0.7391], ["O", 0.0307, 0.9888, 0.2162], ["O", 0.0977, 0.9854, 0.3679], ["O", 0.8853, 0.2073, 0.4528], ["Ti", 0.2161, 0.1744, 0.4189], ["Ti", 0.854, 0.535, 0.6323], ["Ti", 0.0653, 0.1115, 0.5211], ["O", 0.357, 0.8476, 0.7694], ["H", 0.0246, 0.0648, 0.2], ["H", 0.5072, 0.4307, 0.2819], ["H", 0.1182, 0.6908, 0.2278], ["H", 0.1003, 0.9784, 0.197], ["H", 0.4704, 0.8206, 0.7522], ["H", 0.2023, 0.4981, 0.7593], ["H", 0.1842, 0.0734, 0.9189], ["H", 0.266, 0.7681, 0.7618]]}, "definitions": "The barrier for holes is the channel's valence edge less the insulator's, and that for electrons is the insulator's conduction edge less the channel's. By our own rule, the glass's valence edge passes over one filled level for every 20 anions, which in oxides usually puts it 0.2 to 0.7 eV under the highest, and with nitrogen can put it further. Its conduction edge passes over up to as many empty levels that are spread over fewer than ten atoms.", "run_times": ["r²SCAN and HSE06 on the channel in our DFT code, 2 runs (3 to 12 atoms): 8 to 30 s each on 16 vCPUs (AMD EPYC, Intel Xeon).", "melt, quench and vibrations of the glass with PET-MAD, 6 runs (105 atoms): 1,273 to 3,228 s each on 4 vCPUs (AMD EPYC, Intel Xeon).", "r²SCAN relaxation of the glass in our DFT code, 6 runs (105 atoms): 143 to 1,404 s each on 16 vCPUs (AMD EPYC, Intel Xeon).", "levels of the glass in our DFT code, once with HSE06 and twice with dielectric-dependent PBE0, 6 runs (105 atoms): 282 to 732 s each on 16 vCPUs (AMD EPYC).", "melt and quench of the film with PET-MAD, 16 runs (126 atoms): 887 to 2,590 s each on 4 vCPUs (AMD EPYC, Intel Xeon).", "relaxation of the sheet on the film with PET-MAD and D3, 16 runs (162 atoms): 304 to 731 s each on 4 vCPUs (AMD EPYC, Intel Xeon).", "r²SCAN+rVV10 relaxation of the stack in our DFT code, 16 runs (162 atoms): 61 to 125 s each on 16 vCPUs (AMD EPYC, Intel Xeon)."]}